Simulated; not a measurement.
{"formula": "FeIr2", "space_group": "P-3m1", "property": "altermagnetism and spin splitting", "method": {"name": "r²SCAN", "program": "dft", "known_error": "Its classing of a given order agreed with a second analysis for all 137 antiferromagnets in our tests, so it is as sure as the calculated order and structure."}, "notes": ["These values belong to the calculated collinear order, which may well not be the real one, and another order would have others.", "The values leave out spin–orbit coupling.", "The remaining notes are on the crystal's structure and ground state.", "r²SCAN puts the magnetic metals Cr, Fe and Co too low in energy beside many of their compounds, so one that has been made can seem unstable, most of all where that element is among its competing phases.", "r²SCAN can give a metal moments that are too large, or that the real one lacks, and can choose the wrong order."], "caution": "The crystal's structure or ground state is in some doubt; see the notes after the results.", "structure": {"cell": {"a": 2.701, "c": 6.473}, "sites": [["Fe", "1a", 0, 0, 0], ["Ir", "2d", "1/3", "2/3", 0.322]], "relaxed_in": "r²SCAN", "starting_structure": "a calculated one from the Alexandria database"}, "values": {"is_altermagnet": false, "largest_spin_moment_within_a_sphere_μB": 3.06}, "ground_state": {"method": "r²SCAN", "program": "dft", "energy_above_hull_meV_per_atom": 95, "magnetic_order": "antiferromagnetic", "kind_of_order_is_decided_in_this_method": false}, "notes_on_the_results": {"notes": ["In the calculated order, spins are parallel out to 5.40 Å, and opposed in all of the Fe–Fe pairs at 6.47 Å and in all at 7.01 Å. The real crystal's pattern can be another.", "It isn't an altermagnet, since a translation takes one spin's atoms to the other's, which makes the two spins' bands the same at every k-point. None of the orders that were searched is one.", "The remaining notes are on the crystal's structure and ground state.", "Another structure of this formula, one from Alexandria in space group C2/m, lies 45 meV per atom below the crystal.", "The magnetic order is undecided, since the lowest states are too close to rank with confidence."]}}